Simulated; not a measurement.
{"formula": "C11H10O2", "space_group": "P2_1", "property": "refractive index and optical absorption", "method": {"name": "r²SCAN+rVV10 by independent particles, moved to HSE06's gap, without excitons, local fields, phonons or spin–orbit coupling", "program": "dft", "known_error": "In our tests on three crystals of molecules or rare-gas atoms the refractive index was 6 to 9% too high, partly because their relaxed cells are denser than the measured ones."}, "notes": ["Local fields, which are strong in a molecule or a molecular ion, would lower the index most along its bonds, and can halve the birefringence, though they hardly changed a carbonate's.", "The onsets rest on HSE06's gap, which is too narrow in such crystals, and leave out excitons, which lower a real edge and so take back much of that error, or reverse it. In our two tests, that gap lay 0.3 and 0.4 eV above the measured edge of absorption.", "Coordinates of k are in the reciprocal axes of the conventional cell.", "The remaining notes are on the crystal's structure and ground state.", "In a crystal of molecules, the gap in r²SCAN+rVV10 was typically 35 to 45% narrower than by G₀W₀ in our tests."], "structure": {"cell": {"a": 8.434, "b": 4.748, "c": 10.201, "beta": 97}, "sites": [["C", "2a", 0.0499, 0, 0.2301], ["C", "2a", 0.0731, 0.8367, 0.1228], ["C", "2a", 0.1501, 0.3645, 0.3941], ["C", "2a", 0.1689, 0.1953, 0.2833], ["C", "2a", 0.1996, 0.2833, 0.7523], ["C", "2a", 0.2146, 0.8628, 0.0633], ["C", "2a", 0.2668, 0.5532, 0.4417], ["C", "2a", 0.3127, 0.2181, 0.2233], ["C", "2a", 0.3317, 0.0477, 0.1123], ["C", "2a", 0.4088, 0.5745, 0.383], ["C", "2a", 0.432, 0.408, 0.2769], ["H", "2a", 0.0156, 0.1863, 0.9181], ["H", "2a", 0.0421, 0.3455, 0.4412], ["H", "2a", 0.1501, 0.0703, 0.7399], ["H", "2a", 0.2302, 0.7337, 0.978], ["H", "2a", 0.245, 0.3168, 0.8561], ["H", "2a", 0.2498, 0.6855, 0.5256], ["H", "2a", 0.2962, 0.3102, 0.6919], ["H", "2a", 0.4578, 0.9203, 0.7674], ["H", "2a", 0.5003, 0.7212, 0.4236], ["H", "2a", 0.4907, 0.9009, 0.009], ["O", "2a", 0.0832, 0.4888, 0.7068], ["O", "2a", 0.4721, 0.0755, 0.0571]], "relaxed_in": "r²SCAN+rVV10", "starting_structure": "a measured one from the Crystallography Open Database"}, "values": {"refractive_index_at_long_wavelengths": 1.85, "electronic_permittivity": 3.44, "refractive_index_at_589_nm": 1.94, "refractive_index_at_589_nm_by_polarisation": {"at 39° from c": 1.88, "along b": 1.88, "at 32° from a": 2.04}, "birefringence_at_long_wavelengths": 0.137, "birefringence_at_589_nm": 0.159, "abbe_number": 13, "onset_of_direct_absorption_at_1_per_μm_eV": 3.57, "onset_above_band_gap_eV": 0.22, "onset_of_direct_absorption_at_10_per_μm_eV": 3.61, "direct_absorption_at_589_nm_per_μm": 0, "efficiency_of_an_ideal_solar_cell_0.5_μm_thick_by_direct_absorption_percent": 0.9}, "ground_state": {"method": "r²SCAN+rVV10", "program": "dft", "energy_above_hull_meV_per_atom": 188, "magnetic_order": "none"}, "notes_on_the_results": {"notes": ["Every transition is moved up by 0.73 eV, which makes the least direct gap 3.57 eV, as in HSE06. The band gap in HSE06 is 3.34 eV, and without phonons nothing is absorbed between the two.", "The transition across r²SCAN+rVV10's least direct gap, at a point near k = (0, 0.34, 0), is weak: its Kane energy 2|p|²/m is 0.42 eV, as a mean over polarisations. The first transition at that point whose mean Kane energy is 1 eV or more lies 0.84 eV higher. But absorption is strong just above that gap, so the transition across the least direct gap doesn't describe the edge.", "Some polarisation reaches 1 per μm at 3.57 eV, and at 3.66 eV all of them do, a spread of 0.09 eV. The first polarisation lies at 23° from a and the last at 30° from c, 89° apart.", "Up to 11 eV, the mean ε₂, smoothed by 0.1 eV, has 5 peaks, of which the lowest in energy and the most prominent are 2.7 at 3.7 eV, 4.6 at 4.3 eV, 5.6 at 5.8 eV and 2.8 at 7.6 eV.", "The remaining notes are on the crystal's structure and ground state.", "Its volume ends 7% smaller than in the measured structure from which it began. The calculation leaves out thermal and zero-point expansion."]}, "run_times": {"this_property": ["HSE06 single point with band energies (46 atoms, 30 k-points, bands at 8 k-points): 44 s on 16 vCPUs (AMD EPYC).", "r²SCAN+rVV10 single point with independent-particle optics (46 atoms, 48 k-points, 24-point k-mesh for the optics, 170 bands, k·p interpolation between the k-points): 26 s on 16 vCPUs (AMD EPYC).", "r²SCAN+rVV10 single point with independent-particle optics (46 atoms, 48 k-points, 1 k-point for the optics, 63 empty bands): 25 s on 16 vCPUs (AMD EPYC).", "Together these used 25 vCPU-minutes."]}}